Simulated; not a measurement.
{"formula": "MgAg2Zn2Ga2", "space_group": "C2/m", "property": "plasma frequency and Fermi velocity", "method": {"name": "r²SCAN", "program": "The DFT code and BoltzTraP2 26.3.1", "known_error": "In our tests on 28 metals, its plasma frequencies missed the measured ones by 13% in the median and were mostly too high, most of all in the magnets Fe and FeSn, at 1.7 and 2.6 times the measured."}, "notes": ["BoltzTraP2 interpolated the bands from 1326 irreducible k-points. The sums over the Fermi surface are at 300 K, without spin–orbit coupling. The plasma frequency is Drude's, unscreened. All electrons are taken to have one mean free path λ, which isn't calculated. Correlations that make electrons heavier are left out."], "structure": {"cell": {"a": 8.798, "b": 3.859, "c": 6.907, "beta": 93.54}, "sites": [["Mg", "2a", 0, 0, 0], ["Ag", "4i", 0.43, 0, 0.2983], ["Zn", "4i", 0.1436, 0, 0.4305], ["Ga", "4i", 0.2818, 0, 0.832]], "relaxed_in": "r²SCAN", "starting_structure": "a calculated one from the Alexandria database"}, "values": {"plasma_frequency_eV": 7.33, "rms_fermi_velocity_1e5_m_per_s": 11.5, "resistivity_times_mean_free_path_1e-16_ohm_m2": 11.1, "lowest_plasma_frequency_eV": 5.07, "highest_plasma_frequency_eV": 8.36, "resistivity_times_mean_free_path_along_best_axis_1e-16_ohm_m2": 8.75, "resistivity_times_mean_free_path_along_worst_axis_1e-16_ohm_m2": 19.9}, "ground_state": {"method": "r²SCAN", "program": "dft", "energy_above_hull_meV_per_atom": 71, "magnetic_order": "none"}, "notes_on_the_results": {"notes": ["The plasma frequency is 8.36 eV along b, 8.10 at 7° from the normal to the ab plane and 5.07 at 7° from a, with a root mean square of 7.33. On their own k-mesh, these sums have 0.26 states per eV and atom at the Fermi level.", "The resistivity times λ is 8.75 × 10⁻¹⁶ Ω m² along b, 9.42 at 8° from the normal to the ab plane and 19.9 at 8° from a, with a harmonic mean of 11.1."]}, "run_times": {"this_property": ["r²SCAN single point with band energies, 5 runs (7 atoms, 400 k-points): from 7 s (bands at 184 k-points) to 17 s (bands at 1,326 k-points) on 16 vCPUs (AMD EPYC), summing to 60 s.", "BoltzTraP2, band interpolation and Boltzmann transport, 3 runs (7 atoms, 5 bands): from 12 s (184 irreducible k-points) to 21 s (1,326 irreducible k-points) on 4 vCPUs (AMD EPYC), summing to 46 s.", "Together these used 19 vCPU-minutes."]}}